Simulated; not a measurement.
{"formula": "YScPtGa", "space_group": "Amm2", "property": "optical response and colour of a metal", "method": {"name": "r²SCAN", "program": "dft", "known_error": "In our tests on 21 metals, its reflectance near 633 nm missed the measured one by 4 percentage points in the median, but by 19 to 28 in copper, TiN and AuAl₂, and in an earlier test by 38 in VN."}, "notes": ["The spectrum is that of independent particles, without local fields or spin–orbit coupling. The free electrons' damping isn't calculated, but taken as 0.1 eV. The transitions between bands are smeared by 0.1 eV, and their lifetimes, which would smooth peaks and dips, are left out.", "A reflectance is a flat surface's at normal incidence, and the colour is that of its mirror reflection in daylight. They and ε are means over polarisations. The film is free-standing and has that mean ε, and the sunlight is AM1.5G. The sphere is far smaller than the wavelength, and a value for a range is a mean over photon energy.", "The lowest plasmon is taken as the first energy at which ε₁ rises through zero with an ε₂ under 2, or under 5 if that zero is sharp. The strongest peak of energy loss can lie far higher. Over 8 eV ε₁ often grazes zero, so the plasmon can be many eV wide, and another zero could have counted. Its energy hasn't been tested against measurement."], "values": {"unscreened_plasma_energy_of_free_electrons_eV": 3.26, "least_unscreened_plasma_energy_over_polarisations_eV": 2.12, "polarisation_of_plasmon_and_onset": "along b", "lowest_plasmon_eV": 12.28, "interband_onset_eV": null, "reflectance_percent": {"450 nm": 42, "550 nm": 55, "633 nm": 58, "650 nm": 58}, "permittivity_at_633_nm": {"ε1": -5.3, "ε2": 18}, "interband_ε2": {"0.5 eV": 56, "0.75 eV": 59, "1 eV": 38, "1.25 eV": 32, "1.5 eV": 23, "2 eV": 16, "3 eV": 9.5, "5 eV": 8.4}, "plasmonic_quality_−ε1/ε2_at_633_nm": 0.3, "colour_CIELAB": {"L*": 78, "a*": 0, "b*": 13, "C*": 13}, "sunlight_absorbed_by_an_opaque_piece_percent": 42, "daylight_through_a_10_nm_film_percent": 33, "width_of_hyperbolic_range_eV": 0.0, "absorption_of_a_small_sphere_in_water_um2_per_um3": {"400 to 700 nm": 22, "700 to 1350 nm": 5.4}, "mean_interband_ε2_from_800_to_2500_nm": 41}, "structure": {"cell": {"a": 4.337, "b": 3.616, "c": 10.671}, "sites": [["Y", "2a", 0, 0, 0], ["Sc", "2b", 0.5, 0, 0.2862], ["Pt", "2a", 0, 0, 0.7277], ["Ga", "2b", 0.5, 0, 0.5759]], "relaxed_in": "r²SCAN", "starting_structure": "a calculated one from the Alexandria database"}, "ground_state": {"method": "r²SCAN", "program": "dft", "energy_above_hull_meV_per_atom": 72, "magnetic_order": "none"}, "notes_on_the_results": {"notes": ["The free electrons' plasma energy is 3.26 eV (2.8 along a, 4.4 along b and 2.1 along c). The plasmon is given for light polarised along b, where the crystal conducts best. That polarisation's ε₁ first rises through zero at 3.24 eV, but with an ε₂ of 6.1 that is too damped to count as a plasmon. The lowest zero that is sharp, or has little loss, is the plasmon at 12.28 eV. By axis, the lowest plasmons are: none under 8 eV (a zero at 0.37 eV is too damped) along a, none under 8 eV (a zero at 3.24 eV is too damped) along b and 5.36 eV (a zero at 0.23 eV is too damped) along c.", "Up to 8 eV, the mean ε₂ of the transitions between bands has a local peak of 10 at 4.4 eV. For light polarised along b, the ε₂ of the transitions between bands is already over 1 at 0.3 eV, the lowest energy that is looked at, so no onset is given. A clear window, in which it stays under 1 just above the plasmon, is looked for only where the plasmon lies under 5 eV.", "At 633 nm, depending on the polarisation, it reflects 54% along a, 60% along b and 60% along c, a contrast of 6 points.", "The absorption of a small sphere of it in water has no strong, clear peak between 0.5 and 5 eV, but rises to 67 μm² per μm³ by 5 eV. The sphere's plasmon needs ε₁ near −3.5 and a small ε₂.", "From 2.56 eV to 3.32 eV, ε₁ is negative for one polarisation and positive for another, and that is the widest of several such stretches. But to count as hyperbolic it has to be larger in size than ε₂ in both, and no such range is 0.05 eV wide. Within that stretch it comes nearest at 2.88 eV, where ε is 1.6 + 9.5i along a, −3.3 + 7.9i along b and 3.4 + 10i along c."]}, "run_times": {"this_property": ["r²SCAN single point with independent-particle optics (4 atoms, 672 k-points, 336-point k-mesh for the optics, 68 bands, k·p interpolation between the k-points): 36 s on 4 vCPUs (AMD EPYC)."]}}